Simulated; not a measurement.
{"formula": "Tl2DyScS4", "space_group": "P2/m", "property": "effective masses", "method": {"name": "r²SCAN without spin–orbit coupling or phonons, as the bare bands' conductivity masses, averaged over each edge's carriers at 300 K", "program": "Our DFT code and BoltzTraP2 26.3.1", "known_error": "We have no test with 4f electrons in the core, and in our tests against HSE06 with spin–orbit coupling, r²SCAN's mean masses were 8% off for the electrons of 12 semiconductors and 13% off for the holes of nine, which were mostly too light."}, "notes": ["A carrier's mass is the harmonic mean over directions.", "The distance to the next band is the least at one k-point, among the states within 0.1 eV of the edge.", "Spin–orbit coupling on its heavy atoms can change the masses markedly.", "Real 4f levels, which are left out, can lie within the gap, and then take the place of a band edge.", "Coordinates of k are in the reciprocal axes of the conventional cell.", "The remaining notes are on the crystal's structure and ground state.", "Dy is calculated as trivalent, with its 4f electrons held in the core, so their moment and levels are left out. Its PAW file is pslibrary's, regenerated with an added f projector that was set by agreement with VASP.", "The gap in r²SCAN is typically 20 to 30% too narrow, by our tests.", "With spin–orbit coupling a gap in r²SCAN is usually too narrow, so it needn't be nearer the real one than the gap without.", "The ground state's values with spin–orbit coupling are our DFT code's without it, plus the changes that VASP finds in r²SCAN, since our DFT code can't add it with our PAW files that hold 4f electrons in the core."], "caution": "The crystal's structure or ground state is in some doubt; see the notes after the results.", "values": {"electron_mass_mₑ": 0.79, "electron_masses_by_direction_mₑ": {"normal to the ab plane": 0.65, "along b": 0.77, "along a": 1.0}, "electron_density_of_states_mass_mₑ": 0.81, "effective_density_of_conduction_states_at_300_K_per_cm3": 1.8e+19, "conduction_bottom_at": "zone-boundary point k = (0.5, 0.5, −0.5)", "distance_to_the_next_conduction_band_eV": 0.16, "hole_mass_mₑ": 0.37, "hole_masses_by_direction_mₑ": {"normal to the ab plane": 0.19, "along b": 0.7, "along a": 0.71}, "hole_density_of_states_mass_mₑ": 0.44, "effective_density_of_valence_states_at_300_K_per_cm3": 7.4e+18, "valence_top_at": "zone-boundary point k = (0, 0, 0.5)", "distance_to_the_next_valence_band_eV": 0.89}, "structure": {"cell": {"a": 6.762, "b": 3.906, "c": 7.818, "beta": 106.73}, "sites": [["Tl", "1a", 0, 0, 0], ["Tl", "1e", 0.5, 0.5, 0], ["Dy", "1f", 0, 0.5, 0.5], ["Sc", "1g", 0.5, 0, 0.5], ["S", "2m", 0.2436, 0, 0.6958], ["S", "2n", 0.2807, 0.5, 0.3091]], "relaxed_in": "r²SCAN", "starting_structure": "a calculated one from the Alexandria database"}, "ground_state": {"method": "r²SCAN", "program": "our DFT code", "energy_above_hull_meV_per_atom": 12, "magnetic_order_without_4f_moments": "none"}, "notes_on_the_results": {"notes": ["The remaining notes are on the crystal's structure and ground state.", "The ground state's band edges weren't searched for again with spin–orbit coupling, so its gap with that may be too wide."]}, "run_times": {"this_property": ["Our DFT code, r²SCAN single point with band energies (8 atoms, 50 k-points, bands at 80 k-points): 9 s on 4 vCPUs (Intel Xeon).", "Our DFT code, r²SCAN single point with band energies, 4 runs (8 atoms, 50 k-points): from 5 s (bands at 260 k-points) to 20 s (bands at 320 k-points) on 16 vCPUs, summing to 40 s.", "BoltzTraP2, band interpolation and Boltzmann transport (8 atoms, 4 bands, 584 irreducible k-points): 8 s on 4 vCPUs (AMD EPYC).", "Together these used 12 vCPU-minutes."]}}